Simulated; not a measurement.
{"formula": "Cu3SbSe4", "space_group": "I-42m", "property": "electron–phonon coupling and superconductivity", "method": {"name": "Harmonic phonons and their coupling to the electrons by linear response in r²SCAN, without spin–orbit coupling, and then the isotropic Eliashberg equations, with an assumed μ* of 0.13, the conventional value (arXiv:cond-mat/9604124), which we take at the phonons' root mean square energy", "program": "dft", "known_error": "In our tests on 39 superconductors it gave 0.3 to 5.5 times the measured transition temperature, and typically 1.3 times, on 20 its λ was typically 1.5 times the value inferred from experiment, and a few metals that hardly superconduct, or don't, got transitions of up to 12 K."}, "notes": ["The mesh of phonons stands for a supercell 16 Å wide. The electrons' smearing of 0.4 eV, with which the phonons were calculated, can hide a weak charge-density wave. For the sums over the Fermi surface, the phonons and their coupling were interpolated onto a much denser mesh.", "A transition temperature of zero means that none was found down to 0.1 K.", "The remaining notes are on the crystal's structure and ground state.", "r²SCAN puts Cu's and Ag's filled d levels too high, so such a compound's gap is typically 0.6 to 1.1 eV too narrow, and can close."], "caution": "The crystal's structure or ground state is in some doubt; see the notes after the results.", "structure": {"cell": {"a": 5.665, "c": 11.284}, "sites": [["Cu", "2a", 0, 0, 0], ["Cu", "4d", 0, 0.5, 0.25], ["Sb", "2b", 0, 0, 0.5], ["Se", "8i", 0.2343, 0.2343, 0.1336]], "relaxed_in": "r²SCAN", "starting_structure": "a measured one from the Crystallography Open Database"}, "values": {"electron_phonon_coupling_lambda": 0.21, "lambda_by_the_element_that_moves": {"Cu": 0.08, "Sb": 0.03, "Se": 0.1}, "three_lowest_branches_share_of_lambda_percent": 18, "most_strongly_coupled_share_of_the_zone_that_gives_half_of_lambda_percent": 26, "superconducting_temperature_K": 0.0, "superconducting_temperature_at_other_mu_star_K": {"0.10": 0, "0.16": 0}, "superconducting_temperature_anisotropic_K": 0.0, "sommerfeld_coefficient_with_phonon_enhancement_mJ_per_K2_per_mol_of_formula_units": 5.4, "states_of_both_spins_at_fermi_level_per_eV_per_atom": 0.24, "plasma_energy_eV": 1.8, "root_mean_square_fermi_speed_1e6_m_per_s": 0.34, "coupling_weighted_logarithmic_mean_phonon_energy_meV": 11, "coupling_weighted_root_mean_square_phonon_energy_meV": 14, "lambda_times_mean_square_phonon_energy_meV2": 42, "phonon_energy_below_which_half_of_lambda_lies_meV": 9.4, "highest_phonon_energy_meV": 26}, "ground_state": {"method": "r²SCAN", "program": "dft", "energy_above_hull_meV_per_atom": 0, "magnetic_order": "none"}, "notes_on_the_results": {"notes": ["With an eighth of the points on the mesh for the Fermi surface, λ comes out 2% higher. The full mesh's density of states is within 3% of the converged one. There were 2 runs, in which the phonons' mesh, the k-points and the Fermi surface's mesh stood for supercells of the following widths. At 11, 34 and 90 Å, some phonons came out imaginary between the calculated wavevectors. The run at 16, 32 and 96 Å gave this result. Since another run had very soft or imaginary phonons, the crystal may be nearly unstable, and the result is rougher than usual. At q = (0.5, 0, 0.5) in the reciprocal axes of the cell that is given, where a distortion would double the primitive cell, the phonons are merely interpolated, so an instability there could be missed.", "The remaining notes are on the crystal's structure and ground state.", "Learned potentials relaxed some other structures of this formula and put them higher, and DFT didn't calculate them, so one may still be lower."]}, "run_times": {"this_property": ["r²SCAN single point, 2 runs (8 atoms): 9 s (75 k-points) and 28 s (600 k-points) on 4 vCPUs (AMD EPYC).", "r²SCAN relaxation (8 atoms, 200 k-points, 2 steps): 15 s on 4 vCPUs (AMD EPYC).", "r²SCAN DFPT electron–phonon coupling with its ground state, Boltzmann resistivity and Eliashberg equations, stopped early after an imaginary phonon (8 atoms, 243 k-points, 9-point q-mesh): 1.8 h on 60 vCPUs (Intel Xeon).", "r²SCAN DFPT electron–phonon coupling with its ground state, Boltzmann resistivity and Eliashberg equations (8 atoms, 128 k-points, 16-point q-mesh, 3,456-point fine k- and q-mesh): 2.5 h on 60 vCPUs (Intel Xeon).", "Together these used 260 vCPU-hours."]}}